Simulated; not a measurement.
{"formula": "BaRh2O4", "space_group": "Pmmn", "property": "band gap under pressure", "method": {"name": "r²SCAN, from cells of slightly less and more volume with the shape and atoms relaxed, at 0 K", "program": "dft", "known_error": "In our tests of r²SCAN on nine mostly stiff crystals without moments, the gap's dE/d ln V was on average 1.0 eV from the measured one and its dE/dP 7 meV per GPa, though a soft crystal's error per GPa can be many times that."}, "notes": ["The remaining notes are on the crystal's structure and ground state.", "In our tests on compounds of Rh, Ir, Pd, Pt or Au with oxygen or a halogen, the gap in r²SCAN was typically 30 to 50% narrower than HSE06's, which may itself be too wide."], "caution": "Some of these results are doubtful; see the notes after them.", "structure": {"origin_choice": 2, "cell": {"a": 6.231, "b": 11.932, "c": 5.406}, "sites": [["Ba", "2a", 0.25, 0.25, 0.1357], ["Ba", "2b", 0.25, 0.75, 0.455], ["Rh", "4c", 0, 0, 0], ["Rh", "4e", 0.25, 0.0036, 0.4997], ["O", "4e", 0.25, 0.0855, 0.8304], ["O", "4e", 0.25, 0.5813, 0.1652], ["O", "8g", 0.0036, 0.5866, 0.6661]], "relaxed_in": "r²SCAN", "starting_structure": "a guess, made by putting other elements into another crystal's structure, and relaxing or resizing it with learned potentials"}, "values": {"gap_slope_with_pressure_meV_per_GPa": 13.7, "gap_slope_with_log_volume_eV": -1.8, "least_direct_gap_slope_with_log_volume_eV": -0.85, "hydrostatic_bulk_modulus_GPa": 131}, "ground_state": {"method": "r²SCAN", "program": "dft", "energy_above_hull_meV_per_atom": 1, "band_gap_eV": 1.76, "magnetic_order": "none"}, "notes_on_the_results": {"notes": ["With 2% less and more volume (steps of 0.02 in ln V), and the shape and atoms relaxed, the pressure changes by +2.73 and −2.51 GPa, which is a bulk modulus of 131 GPa. Each 1% of volume changes a by 0.32%, b by 0.40% and c by 0.29%.", "The r²SCAN gap changes by +35 meV when squeezed and by −37 meV when stretched, so dE/d ln V is −1.80 eV and dE/dP is 13.7 meV per GPa.", "The least direct gap changes by +16 meV when squeezed and by −18 meV when stretched, so its dE/d ln V is −0.85 eV and its dE/dP is 6.5 meV per GPa.", "A slope of under 1 eV in the volume is within the method's error, so even its sign is unsure."]}, "run_times": {"this_property": ["r²SCAN relaxation in a fixed cell, 6 runs (28 atoms, 100 k-points): from 12 s (1 step) to 31 s (4 steps) on 16 vCPUs, summing to 2.3 min.", "r²SCAN single point with band energies, 3 runs (28 atoms, 24 k-points): from 9 s (bands at 30 k-points) to 27 s (bands at 29 k-points) on 16 vCPUs, summing to 50 s.", "Together these used 50 vCPU-minutes."]}}